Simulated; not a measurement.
{"formula": "CuAlO2", "space_group": "R-3m", "property": "relaxed structure and ground state", "method": {"name": "LDA", "program": "dft", "in_general": "The crystal is relaxed with density functional theory in a plane-wave PAW code, using LDA, the local density approximation, with spin. DFT starts from a learned potential's guess (PET-MAD or PET-OMat) where that lies near the starting structure, and from the starting structure too where the guess goes far. A few collinear magnetic orders are tried wherever a moment survives, and the relaxation keeps the starting symmetry unless such an order lowers it. All this is at 0 K, for perfectly ordered crystals, without zero-point energy, spin–orbit coupling, a Hubbard U or long-range dispersion forces.", "caveats": ["Its PAW files were made for PBE, and in tests two programs' LDA formation energies typically differed by 0.01 eV per atom, and by 0.02 in oxides."]}, "values": {"volume_Å3_per_atom": 9.58, "density_g_per_cm3": 5.31, "formation_energy_eV_per_atom": -2.364, "band_gap_eV": 2.18, "least_direct_gap_eV": 2.54, "magnetic_order": "none"}, "structure": {"cell": {"a": 2.818, "c": 16.722}, "sites": [["Cu", "3a", 0, 0, 0], ["Al", "3b", 0, 0, 0.5], ["O", "6c", 0, 0, 0.1093]], "relaxed_in": "LDA", "starting_structure": "a calculated one from the Materials Project", "before_relaxation": {"space_group": "R-3m", "cell": {"a": 2.842, "c": 16.943}, "sites": [["Cu", "3a", 0, 0, 0], ["Al", "3b", 0, 0, 0.5], ["O", "6c", 0, 0, 0.1099]]}}, "notes_on_the_results": {"notes": ["Relaxed CuAlO₂: space group R-3m, 4 atoms in the primitive cell, 9.58 Å³ per atom, 5.31 g/cm³", "Neighbours: Cu has 2 O at 1.83 Å (180° apart) and 6 Cu at 2.82 Å. Al has 6 O at 1.89 Å [AlO₆ octahedron, angles 83 to 97°]. O has 1 Cu at 1.83 Å and 3 Al at 1.89 Å. The shortest Al–Al distance is 2.82 Å and Cu–Al 3.23 Å.", "Formation energy: −2.364 eV per atom, from fcc Cu (space group Fm-3m), fcc Al (space group Fm-3m) and O₂ molecules.", "Magnetism: no moments survive from a start with parallel spins.", "Band gap (LDA): 2.18 eV, indirect, from a point near k = (0.16, 0.42, 1) to Γ. The least direct gap is 2.54 eV, at a point near k = (0.46, 0, 1). Here k is in the reciprocal axes of the conventional cell."]}, "run_times": {"this_calculation": ["LDA single point, 2 runs (4 atoms): 4 s (256 k-points, spin-polarised) and 5 s (1,323 k-points) on 4 vCPUs (Intel Xeon).", "LDA relaxation (4 atoms, 256 k-points, 5 steps): 5 s on 4 vCPUs (Intel Xeon).", "LDA single point with band energies, 2 runs (4 atoms, 256 k-points): 4 s (bands at 157 k-points) and 4 s (bands at 50 k-points) on 4 vCPUs (Intel Xeon).", "Together these used 88 vCPU-seconds."]}}